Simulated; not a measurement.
{"formula": "Cs2SnO12H6", "space_group": "P-3", "property": "spin–orbit splittings at the band edges", "method": {"name": "r²SCAN with spin–orbit coupling", "program": "dft", "known_error": "In our tests on 11 semiconductors with no atom heavier than tellurium, r²SCAN's split-off energies were typically 5% under the measured ones (in Carrier and Wei, arXiv:cond-mat/0403409), while its gaps are usually too narrow, and its spin splittings have had only one test against measurement (Sakano et al., arXiv:1205.3005)."}, "notes": ["The bands, and so the gap, were made self-consistent with spin–orbit coupling, with no atom moved.", "The crystal has an inversion, which with time reversal keeps every level twofold, so no band's spins are split.", "Coordinates of k are in the reciprocal axes of the conventional cell.", "The remaining notes are on the crystal's structure and ground state.", "The gap in r²SCAN+rVV10 is typically 20 to 30% too narrow, by our tests."], "structure": {"cell": {"a": 7.494, "c": 5.057}, "sites": [["Cs", "2d", "1/3", "2/3", 0.1147], ["Sn", "1a", 0, 0, 0], ["O", "6g", 0.0708, 0.26, 0.7722], ["O", "6g", 0.0775, 0.7158, 0.682], ["H", "6g", 0.0308, 0.7312, 0.5019]], "relaxed_in": "r²SCAN+rVV10", "starting_structure": "a measured one from the Crystallography Open Database"}, "values": {"r²SCAN_gap_without_the_coupling_eV": 3.51, "r²SCAN_gap_with_the_coupling_eV": 3.51, "valence_top_at": "L", "conduction_bottom_at": "near k = (0.67, −0.33, 0.46)", "valence_spin_splitting_meV": 0, "valence_spin_splitting_coefficient_α_eV_Å": 0, "conduction_spin_splitting_meV": 0, "conduction_spin_splitting_coefficient_α_eV_Å": 0}, "ground_state": {"method": "r²SCAN+rVV10", "program": "dft", "energy_above_hull_meV_per_atom": 221, "magnetic_order": "none"}, "notes_on_the_results": {"notes": ["Without the coupling, neither edge is a threefold level that lies clear of the other bands, so no split-off energy is given."]}, "run_times": {"this_property": ["r²SCAN single point (21 atoms, 36 k-points): 9 s on 4 vCPUs (AMD EPYC).", "r²SCAN single point (21 atoms, 162 k-points): 9 s on 16 vCPUs (AMD EPYC).", "r²SCAN single point with band energies, 3 runs (21 atoms, 36 k-points): from 7 s (bands at 38 k-points) to 10 s (bands at 66 k-points) on 16 vCPUs (AMD EPYC), summing to 25 s.", "r²SCAN+SOC single point with band energies (21 atoms, 36 k-points, with a search for the band edges over many further k-points): 11 s on 16 vCPUs (AMD EPYC).", "Together these used 13 vCPU-minutes."]}}